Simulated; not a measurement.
{"material": "TiN(001) on Ti-ended PbTiO₃(100) (tetragonal perovskite structure)", "family": "metal films on ceramics with which they would react", "design": {"metal": "TiN(001)", "substrate": "PbTiO3(100):Ti"}, "interface": "TiN(001) on Ti-ended PbTiO₃(100) (tetragonal perovskite structure)", "metal_structure": "rock salt", "model": "A clean film on a clean face, at 0 K. It is strained to a common cell with at least six of its atoms to a layer, and never to a smaller one or a multiple of that, even where the two lattices match, so it usually meets the face at many different sites. The work of adhesion is the work to part them, or twice the metal's surface energy if that is less. The contact angle follows from it by the Young–Dupré equation.", "method": "r²SCAN+rVV10 with PAW at 450 eV, in the DFT code. The learned potential PET-MAD searched for the face's reconstruction and the film's placing, and DFT relaxed the lowest that it found, with the ceramic's lower half held and the film's outer layers rigid. There is no dipole correction. Each material's crystal and surface energy, and an insulator's band edges, were calculated once beforehand, and aren't among this design's timed runs.", "check_against_measurements": {"summary": "This method failed its check. On 45 pairs that would react, changes in the work of adhesion were 1.3 J/m² from those of liquid drops, mostly read at second hand, where 0.45 was allowed and predicting none gives 0.94. Under half of the large changes had the right sign. The drops' works were divided by 0.78, for temperature. A real drop lies on the products of its reaction, while this film lies on the unreacted crystal. The angle was not scored, and the height and any barrier are unchecked.", "properties": {}}, "warnings": ["This face's ending names its highest atoms, or an ionic crystal's highest cation, which needn't make up its whole outer plane.", "A barrier below about 1 eV may be no barrier at all, since r²SCAN's Fermi level stops near its own conduction edge, which lies up to 0.8 eV below HSE06's.", "There is no Hubbard U, and no spin unless the metal is a magnet, so electrons that pass to the oxide's cations are poorly described.", "There is no spin–orbit coupling, which weakens the bonds of metallic bismuth, and lowers the conduction edge of a compound of lead or bismuth.", "The film is perfectly ordered, and none of its elements is let gather at a face. Its contact angle is only formal."], "caution": "Some of these results are doubtful; see the notes after them.", "work_of_adhesion_J_per_m2": 1.91, "work_to_part_J_per_m2": 1.91, "work_to_part_before_sides_relax_J_per_m2": 3.71, "work_to_part_by_PET_MAD_J_per_m2": 1.4, "given_back_as_sides_relax_J_per_m2": {"film": 0.39, "ceramic": 1.41}, "contact_angle_degrees": 86, "metal_surface_energy_J_per_m2": 1.78, "ceramic_surface_energy_mean_of_both_faces_J_per_m2": 1.07, "first_layer_above_highest_ceramic_atom_angstrom": 1.86, "first_layer_to_nearest_ceramic_atom": {"N–Ti": {"least_angstrom": 1.94, "mean_angstrom": 2.79, "film_atoms": 9, "film_atoms_near_the_least": 4, "near_means_within_angstrom": 0.35}, "N–O": {"least_angstrom": 2.62, "mean_angstrom": 2.82, "film_atoms": 9, "film_atoms_near_the_least": 8, "near_means_within_angstrom": 0.35}, "N–Pb": {"least_angstrom": 3.62, "mean_angstrom": 4.57, "film_atoms": 9, "film_atoms_near_the_least": 1, "near_means_within_angstrom": 0.35}, "Ti–Ti": {"least_angstrom": 2.81, "mean_angstrom": 2.94, "film_atoms": 9, "film_atoms_near_the_least": 9, "near_means_within_angstrom": 0.35}, "Ti–O": {"least_angstrom": 1.9, "mean_angstrom": 2.04, "film_atoms": 9, "film_atoms_near_the_least": 9, "near_means_within_angstrom": 0.35}, "Ti–Pb": {"least_angstrom": 3.77, "mean_angstrom": 4.46, "film_atoms": 9, "film_atoms_near_the_least": 2, "near_means_within_angstrom": 0.35}}, "in_the_top_angstrom_of_a_cell_of_the_bare_face": "2 O and 1 Ti", "area_angstrom2": 81.7, "film_principal_strains": [0.0516, -0.0334], "angle_as_laid_between_film_shortest_in_plane_bond_and_face_shortest_repeat_degrees": 19.9, "k_mesh": [3, 3, 1], "electron_barrier_with_HSE06_edges_eV": 0.46, "ceramic_HSE06_gap_on_its_mesh_eV": 2.93, "barrier_range_over_the_middle_atoms_eV": 0.51, "barrier_definition": "The bulk's HSE06 conduction edge, lined up on the electrostatic potential at the slab's middle atoms, less the slab's r²SCAN+rVV10 Fermi level. The range is the span of those atoms' line-ups. That span is between single sites of a thin, relaxed slab, and isn't the mean's error. In 173 test designs the innermost atoms alone moved the mean by at most about 0.25 eV.", "bulk_HSE06_and_r2SCAN_edges_seconds_on_16_CPUs": 9, "crystals": ["PbTiO₃ is indexed in P4mm, with a = 3.874 Å, c = 4.215 Å, as DFT relaxed it. It started from the Crystallography Open Database's entry 2107521, which PET-MAD relaxed first."], "structure_relaxed_by_PET_MAD": {"cell_angstrom": [[-7.749, 4.215, 0.0], [-3.874, -8.43, 0.0], [0.0, 0.0, 29.472]], "elements": ["Ti", "Ti", "Ti", "Ti", "Ti", "O", "O", "O", "O", "O", "O", "O", "O", "O", "O", "Pb", "Pb", "Pb", "Pb", "Pb", "O", "O", "O", "O", "O", "Ti", "Ti", "Ti", "Ti", "Ti", "O", "O", "O", "O", "O", "O", "O", "O", "O", "O", "Pb", "Pb", "Pb", "Pb", "Pb", "O", "O", "O", "O", "O", "Ti", "Ti", "Ti", "Ti", "Ti", "O", "O", "O", "O", "O", "O", "O", "O", "O", "O", "Pb", "Pb", "Pb", "Pb", "Pb", "O", "O", "O", "O", "O", "Ti", "Ti", "Ti", "Ti", "Ti", "Ti", "Ti", "Ti", "Ti", "N", "N", "N", "N", "N", "N", "N", "N", "N", "Ti", "Ti", "Ti", "Ti", "Ti", "Ti", "Ti", "Ti", "Ti", "N", "N", "N", "N", "N", "N", "N", "N", "N", "Ti", "Ti", "Ti", "Ti", "Ti", "Ti", "Ti", "Ti", "Ti", "N", "N", "N", "N", "N", "N", "N", "N", "N", "Ti", "Ti", "Ti", "Ti", "Ti", "Ti", "Ti", "Ti", "Ti", "N", "N", "N", "N", "N", "N", "N", "N", "N"], "positions_angstrom": [[-5.465, -6.34, 14.794], [-5.975, -1.196, 15.411], [-9.832, -1.884, 15.432], [-3.253, -2.412, 15.738], [-5.067, 2.317, 15.281], [-1.959, 0.512, 14.286], [-5.238, -2.919, 15.617], [-9.351, -4.382, 15.614], [-2.74, -4.329, 15.566], [-6.395, 0.974, 15.569], [-7.036, -5.838, 15.598], [-7.913, -1.58, 15.547], [-3.829, -6.92, 15.536], [-4.127, -0.583, 15.574], [-9.262, 2.422, 15.755], [-7.698, -4.058, 13.091], [-7.925, -0.029, 13.211], [-3.758, -4.029, 12.935], [-3.84, 0.015, 13.062], [-4.13, -9.328, 14.127], [-5.674, -5.533, 13.15], [-5.975, -1.341, 13.46], [-9.746, -1.622, 13.336], [-2.175, -1.838, 13.116], [-5.27, 2.399, 13.441], [-5.791, -6.189, 11.217], [-5.821, -1.827, 11.221], [-9.715, -1.996, 11.29], [-1.872, -1.953, 11.282], [-5.801, 2.285, 11.254], [-1.944, 0.488, 11.271], [-5.858, -3.595, 11.341], [-9.61, -3.761, 11.355], [-1.965, -3.764, 11.235], [-5.821, 0.514, 11.246], [-7.699, -5.749, 11.278], [-7.789, -1.534, 11.369], [-3.86, -5.77, 11.256], [-3.93, -1.624, 11.229], [-7.698, 2.546, 11.392], [-7.749, -4.238, 9.332], [-7.749, -0.023, 9.332], [-3.874, -4.238, 9.332], [-3.874, -0.023, 9.332], [-7.749, 4.192, 9.332], [-5.812, -5.821, 9.332], [-5.812, -1.606, 9.332], [-9.686, -1.606, 9.332], [-1.937, -1.606, 9.332], [-5.812, 2.609, 9.332], [-5.812, -6.198, 7.343], [-5.812, -1.983, 7.343], [-9.686, -1.983, 7.343], [-1.937, -1.983, 7.343], [-5.812, 2.232, 7.343], [-1.935, 0.454, 7.339], [-5.81, -3.761, 7.339], [-9.684, -3.761, 7.339], [-1.935, -3.761, 7.339], [-5.81, 0.454, 7.339], [-7.748, -5.8, 7.377], [-7.748, -1.585, 7.377], [-3.874, -5.8, 7.377], [-3.874, -1.585, 7.377], [-7.748, 2.63, 7.377], [-7.752, -4.431, 5.5], [-7.752, -0.216, 5.5], [-3.878, -4.431, 5.5], [-3.878, -0.216, 5.5], [-7.752, 3.999, 5.5], [-5.811, -5.811, 5.501], [-5.811, -1.596, 5.501], [-9.686, -1.596, 5.501], [-1.937, -1.596, 5.501], [-5.811, 2.619, 5.501], [-13.151, 1.05, 17.646], [-11.781, 4.062, 17.618], [-14.433, -1.605, 17.661], [-10.489, -0.245, 17.653], [-9.15, 2.653, 17.667], [-11.842, -2.973, 17.628], [-15.682, 2.621, 17.649], [-14.43, 5.373, 17.598], [-17.0, -0.17, 17.638], [-13.737, 3.269, 17.58], [-12.496, 6.123, 17.58], [-15.053, 0.484, 17.674], [-11.151, 1.876, 17.647], [-9.871, 4.733, 17.613], [-12.489, -0.926, 17.615], [-8.564, 0.488, 17.702], [-7.291, 3.314, 17.666], [-9.86, -2.299, 17.558], [-15.045, 0.489, 19.764], [-13.75, 3.305, 19.726], [-12.464, 6.088, 19.737], [-12.465, -0.924, 19.748], [-11.165, 1.894, 19.744], [-9.884, 4.739, 19.747], [-9.878, -2.29, 19.709], [-8.567, 0.465, 19.766], [-7.294, 3.313, 19.762], [-13.102, 1.185, 19.731], [-11.81, 4.0, 19.714], [-14.409, -1.613, 19.739], [-10.521, -0.21, 19.759], [-9.225, 2.604, 19.753], [-11.81, -3.014, 19.726], [-15.678, 2.592, 19.74], [-14.392, 5.405, 19.722], [-16.983, -0.205, 19.742], [-13.103, 1.195, 21.859], [-11.811, 4.005, 21.859], [-14.394, -1.615, 21.859], [-10.52, -0.21, 21.859], [-9.228, 2.6, 21.859], [-11.811, -3.02, 21.859], [-15.686, 2.6, 21.859], [-14.394, 5.41, 21.859], [-16.977, -0.21, 21.859], [-13.748, 3.303, 21.859], [-12.457, 6.113, 21.859], [-15.04, 0.493, 21.859], [-11.166, 1.898, 21.859], [-9.874, 4.708, 21.859], [-12.457, -0.912, 21.859], [-8.583, 0.493, 21.859], [-7.291, 3.303, 21.859], [-9.874, -2.317, 21.859], [-15.04, 0.493, 23.972], [-13.748, 3.303, 23.972], [-12.457, 6.113, 23.972], [-12.457, -0.912, 23.972], [-11.166, 1.898, 23.972], [-9.874, 4.708, 23.972], [-9.874, -2.317, 23.972], [-8.583, 0.493, 23.972], [-7.291, 3.303, 23.972], [-13.103, 1.195, 23.972], [-11.811, 4.005, 23.972], [-14.394, -1.615, 23.972], [-10.52, -0.21, 23.972], [-9.228, 2.6, 23.972], [-11.811, -3.02, 23.972], [-15.686, 2.6, 23.972], [-14.394, 5.41, 23.972], [-16.977, -0.21, 23.972]]}, "structure_relaxed_by_DFT": {"cell_angstrom": [[-7.749, 4.215, 0.0], [-3.874, -8.43, 0.0], [0.0, 0.0, 29.472]], "elements": ["Ti", "Ti", "Ti", "Ti", "Ti", "O", "O", "O", "O", "O", "O", "O", "O", "O", "O", "Pb", "Pb", "Pb", "Pb", "Pb", "O", "O", "O", "O", "O", "Ti", "Ti", "Ti", "Ti", "Ti", "O", "O", "O", "O", "O", "O", "O", "O", "O", "O", "Pb", "Pb", "Pb", "Pb", "Pb", "O", "O", "O", "O", "O", "Ti", "Ti", "Ti", "Ti", "Ti", "O", "O", "O", "O", "O", "O", "O", "O", "O", "O", "Pb", "Pb", "Pb", "Pb", "Pb", "O", "O", "O", "O", "O", "Ti", "Ti", "Ti", "Ti", "Ti", "Ti", "Ti", "Ti", "Ti", "N", "N", "N", "N", "N", "N", "N", "N", "N", "Ti", "Ti", "Ti", "Ti", "Ti", "Ti", "Ti", "Ti", "Ti", "N", "N", "N", "N", "N", "N", "N", "N", "N", "Ti", "Ti", "Ti", "Ti", "Ti", "Ti", "Ti", "Ti", "Ti", "N", "N", "N", "N", "N", "N", "N", "N", "N", "Ti", "Ti", "Ti", "Ti", "Ti", "Ti", "Ti", "Ti", "Ti", "N", "N", "N", "N", "N", "N", "N", "N", "N"], "positions_angstrom": [[-5.462, -6.363, 14.734], [-5.974, -1.211, 15.431], [-9.785, -2.007, 15.402], [-3.202, -2.455, 15.588], [-5.071, 2.344, 15.247], [-1.982, 0.498, 14.226], [-5.191, -2.961, 15.494], [-9.335, -4.292, 15.47], [-2.697, -4.398, 15.467], [-6.363, 0.933, 15.438], [-7.047, -5.814, 15.483], [-7.886, -1.611, 15.417], [-3.842, -6.961, 15.452], [-4.075, -0.633, 15.475], [-9.199, 2.372, 15.655], [-7.685, -4.048, 13.093], [-7.892, -0.078, 13.198], [-3.725, -4.064, 12.916], [-3.9, 0.026, 13.034], [-4.116, -9.305, 14.02], [-5.674, -5.549, 13.103], [-5.943, -1.425, 13.288], [-9.725, -1.69, 13.256], [-2.254, -1.884, 13.121], [-5.321, 2.435, 13.347], [-5.796, -6.204, 11.209], [-5.822, -1.858, 11.281], [-9.713, -2.024, 11.296], [-1.897, -1.948, 11.287], [-5.801, 2.308, 11.306], [-1.952, 0.466, 11.257], [-5.837, -3.63, 11.294], [-9.599, -3.795, 11.316], [-1.975, -3.759, 11.211], [-5.84, 0.539, 11.225], [-7.688, -5.768, 11.241], [-7.795, -1.556, 11.294], [-3.861, -5.81, 11.205], [-3.925, -1.609, 11.182], [-7.726, 2.568, 11.401], [-7.749, -4.238, 9.332], [-7.749, -0.023, 9.332], [-3.874, -4.238, 9.332], [-3.874, -0.023, 9.332], [-7.749, 4.192, 9.332], [-5.812, -5.821, 9.332], [-5.812, -1.606, 9.332], [-9.686, -1.606, 9.332], [-1.937, -1.606, 9.332], [-5.812, 2.609, 9.332], [-5.812, -6.198, 7.343], [-5.812, -1.983, 7.343], [-9.686, -1.983, 7.343], [-1.937, -1.983, 7.343], [-5.812, 2.232, 7.343], [-1.935, 0.454, 7.339], [-5.81, -3.761, 7.339], [-9.684, -3.761, 7.339], [-1.935, -3.761, 7.339], [-5.81, 0.454, 7.339], [-7.748, -5.8, 7.377], [-7.748, -1.585, 7.377], [-3.874, -5.8, 7.377], [-3.874, -1.585, 7.377], [-7.748, 2.63, 7.377], [-7.752, -4.431, 5.5], [-7.752, -0.216, 5.5], [-3.878, -4.431, 5.5], [-3.878, -0.216, 5.5], [-7.752, 3.999, 5.5], [-5.811, -5.811, 5.501], [-5.811, -1.596, 5.501], [-9.686, -1.596, 5.501], [-1.937, -1.596, 5.501], [-5.811, 2.619, 5.501], [-13.13, 1.04, 17.499], [-11.75, 4.055, 17.465], [-14.426, -1.61, 17.533], [-10.465, -0.26, 17.518], [-9.111, 2.606, 17.54], [-11.85, -2.964, 17.493], [-15.658, 2.6, 17.502], [-14.395, 5.323, 17.454], [-16.997, -0.179, 17.502], [-13.695, 3.228, 17.47], [-12.484, 6.106, 17.456], [-15.036, 0.468, 17.582], [-11.123, 1.848, 17.519], [-9.852, 4.707, 17.522], [-12.47, -0.93, 17.524], [-8.544, 0.451, 17.609], [-7.277, 3.314, 17.565], [-9.856, -2.312, 17.475], [-15.032, 0.479, 19.655], [-13.721, 3.255, 19.549], [-12.462, 6.102, 19.587], [-12.462, -0.916, 19.636], [-11.136, 1.868, 19.594], [-9.861, 4.697, 19.636], [-9.852, -2.318, 19.558], [-8.552, 0.474, 19.657], [-7.275, 3.286, 19.638], [-13.083, 1.164, 19.606], [-11.793, 3.993, 19.584], [-14.395, -1.633, 19.609], [-10.503, -0.237, 19.625], [-9.204, 2.587, 19.626], [-11.799, -3.021, 19.598], [-15.665, 2.584, 19.617], [-14.372, 5.383, 19.595], [-16.971, -0.213, 19.615], [-13.088, 1.179, 21.73], [-11.796, 3.989, 21.73], [-14.379, -1.631, 21.73], [-10.505, -0.226, 21.73], [-9.213, 2.584, 21.73], [-11.796, -3.036, 21.73], [-15.671, 2.584, 21.73], [-14.379, 5.394, 21.73], [-16.962, -0.226, 21.73], [-13.733, 3.286, 21.73], [-12.442, 6.096, 21.73], [-15.025, 0.476, 21.73], [-11.15, 1.881, 21.73], [-9.859, 4.691, 21.73], [-12.442, -0.928, 21.73], [-8.568, 0.476, 21.73], [-7.276, 3.286, 21.73], [-9.859, -2.334, 21.73], [-15.025, 0.476, 23.843], [-13.733, 3.286, 23.843], [-12.442, 6.096, 23.843], [-12.442, -0.928, 23.843], [-11.15, 1.882, 23.843], [-9.859, 4.692, 23.843], [-9.859, -2.334, 23.843], [-8.568, 0.476, 23.843], [-7.276, 3.286, 23.843], [-13.088, 1.179, 23.843], [-11.796, 3.989, 23.843], [-14.379, -1.631, 23.843], [-10.505, -0.226, 23.843], [-9.213, 2.584, 23.843], [-11.796, -3.036, 23.843], [-15.671, 2.584, 23.843], [-14.379, 5.394, 23.843], [-16.962, -0.226, 23.843]]}, "notes_on_the_results": {"warnings": ["The ceramic's top, from which the height is taken, is at its highest O, and 0.44 Å above the bare face's. Of the atoms in its outer 1 Å, 9 of 10 O have risen by 0.20 to 0.44 Å, 4 of 5 Ti have risen by 0.23 to 0.57 Å, 1 of 10 O has sunk by 0.84 Å and 1 of 5 Ti has sunk by 0.28 Å.", "By PET-MAD's energies of known phases, these two would react, by 0.05 eV an atom. This is their contact before any new phase has grown."]}, "run_times": ["search of a film's placings with PET-MAD (147 atoms): 293 s on 16 vCPUs (AMD EPYC).", "r²SCAN+rVV10 relaxation of a slab, 6 runs (72 to 147 atoms): 48 to 1,328 s each on 16 vCPUs (AMD EPYC, Intel Xeon).", "r²SCAN+rVV10 levels of a slab (147 atoms): 80 s on 16 vCPUs (Intel Xeon)."]}